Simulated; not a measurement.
{"formula": "TaAs", "space_group": "P-6m2", "property": "Bader charges", "method": {"name": "r²SCAN, with Bader's analysis of the density", "program": "our DFT code", "known_error": "In our tests on over 100 crystals, our DFT code's and VASP's mean charges of an element differed by 0.01 e in the median, and by about 0.3 e at most, in perchlorates, where our DFT code's match a calculation with all the electrons."}, "notes": ["A Bader charge is not an oxidation state: in a salt it's usually smaller, and in an alloy it also counts how the atoms share the space.", "Our own script averages the atoms' charges, and gives any maximum of the density on a bond between two like atoms of a non-metal or metalloid to those atoms.", "Electrons between the atoms, as in an electride, count as an atom's unless the density has a maximum there.", "The values leave out spin–orbit coupling."], "structure": {"cell": {"a": 3.408, "c": 3.451}, "sites": [["Ta", "1a", 0, 0, 0], ["As", "1d", "1/3", "2/3", 0.5]], "relaxed_in": "r²SCAN", "starting_structure": "a calculated one from the Open Quantum Materials Database"}, "values": {"mean_charges_e": {"Ta": 1.2, "As": -1.2}, "mean_basin_volumes_Å3": {"Ta": 15.2, "As": 19.5}}, "ground_state": {"method": "r²SCAN", "program": "our DFT code", "energy_above_hull_meV_per_atom": 0, "magnetic_order": "none"}, "run_times": {"this_property": ["Our DFT code, r²SCAN single point with Bader charges (2 atoms, 6,897 k-points): 12 s on 4 vCPUs (AMD EPYC)."]}}